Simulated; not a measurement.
{"formula": "Y3CuS2", "space_group": "Immm", "property": "electric field gradients and quadrupole couplings", "method": {"name": "r²SCAN", "program": "dft", "known_error": "In our tests on 74 crystals, none a known magnet or with a U, 83 quadrupole couplings lay typically 10% from the measured ones, but small ones can be far off, and in four salts with nearly degenerate d orbitals Fe's Mössbauer splittings were mostly 1.6 to 3 times too large."}, "notes": ["The gradients are for atoms at rest. Vzz is the tensor's principal value of largest size. A coupling is the size of eQVzz/h, for the isotope's tabulated quadrupole moment Q (Stone, IAEA, INDC(NDS)-0833, 2021). A site's number counts its element's sites in the structure's order.", "The gradients are those of the magnetic state, whose order, uneven filling of the orbitals or slight distortion can give a site a gradient or an asymmetry that the structure's symmetry forbids. Where it makes a site's atoms differ, the largest is given. An NQR line leaves out the hyperfine field of that order, which would split it."], "caution": "Some of these results are doubtful; see the notes after them.", "values": {"sites": {"Y1": {"Vzz_1e21_V_per_m2": -2.91, "asymmetry": 0.42}, "Y2": {"Vzz_1e21_V_per_m2": 2.03, "asymmetry": 0.83}, "Cu": {"Vzz_1e21_V_per_m2": 2.84, "asymmetry": 0.23, "Vzz_axis": "along a", "isotope": "63Cu", "quadrupole_coupling_size_MHz": 15.1, "highest_NQR_line_MHz": 7.63}, "S": {"Vzz_1e21_V_per_m2": -0.16, "asymmetry": 0.27, "isotope": "33S", "quadrupole_coupling_size_MHz": 0.262, "highest_NQR_line_MHz": 0.133}}}, "structure": {"cell": {"a": 3.853, "b": 5.6, "c": 12.161}, "sites": [["Y", "2a", 0, 0, 0], ["Y", "4i", 0, 0, 0.331], ["Cu", "2d", 0.5, 0, 0.5], ["S", "4j", 0.5, 0, 0.1668]], "relaxed_in": "r²SCAN", "starting_structure": "a calculated one from the Alexandria database"}, "ground_state": {"method": "r²SCAN", "program": "dft", "energy_above_hull_meV_per_atom": 62, "magnetic_order": "ferromagnetic", "kind_of_order_is_decided_in_this_method": false}, "notes_on_the_results": {"notes": ["By Löwdin's projections, Cu's d orbitals hold 9.70 electrons, and dxy + dx²−y² − (dxz + dyz)/2 − dz² is 0.00, with z along the axis of Vzz. These counts move charge from anions to cations, so they compare only between sites with like neighbours, and to about 0.03 electron. A positive imbalance makes Vzz more positive, but uneven p orbitals, which aren't counted, often outweigh it.", "At Y1, Y2 and S, a coarser mesh of k-points may change the gradient by up to a quarter, or by 0.04 × 10²¹ V/m² where it is small.", "Where the asymmetry is near 1, Vzz's sign and axis say little.", "The remaining notes are on the crystal's structure and ground state.", "The magnetic order is undecided, since no order with opposed spins was tried. DFT often gives a metal weak moments that the real one lacks, so this one's may not be real."]}, "run_times": {"this_property": ["r²SCAN single point with electric field gradients, 2 runs (6 atoms, spin-polarised): 28 s (1,536 k-points) and 33 s (3,000 k-points) on 16 vCPUs (AMD EPYC).", "r²SCAN single point (6 atoms, 648 k-points, spin-polarised): 61 s on 4 vCPUs (AMD EPYC).", "Together these used 20 vCPU-minutes."]}}